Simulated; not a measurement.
{"formula": "Y2Mo3O12", "space_group": "Pba2", "property": "point defect", "of": {"defect": "interstitial Mo"}, "method": {"name": "r²SCAN supercell at one k-point, searched from several starting structures in PBEsol, corrected for its size, and set against HSE06's band edges", "program": "VASP 6.6.1, with our DFT code for the band edges and the permittivity, and pydefect 0.10.1 for the correction"}, "notes": ["Charges from +6 to −2 were calculated, in a supercell of 68 atoms whose images lie 10.3 Å apart. There, at one mean-value k-point, away from Γ, VASP relaxed 24 defect structures with PBEsol, and then, with r²SCAN, the best at each charge that the defect held. A relaxation stops, often at its first step in the second functional, once it is predicted to gain under 4 meV more in the first or 8 meV in the second, and that gain is counted. One that runs out of steps may have up to 50 meV left. The size correction (after Kumagai and Oba) uses a static permittivity of 8.2 to 8.4 by axis.", "Each charge's spin was chosen at a k-point that splits degenerate levels, and in PBEsol unless another came close there, so a higher one may be the true one. Only its likeliest places were calculated, so a lower one may have been missed. Only the nearest neighbours are listed, so longer bonds may be left out.", "The remaining notes are on the crystal's structure and ground state.", "A real form can lie above another if it is made at high pressure or temperature. DFT can also misrank two forms, as r²SCAN puts rutile above anatase, and hcp Co above bcc.", "In a wide-gap oxide of Ti, V, Nb, Ta, Mo or W, the gap in r²SCAN is typically 0 to 15% below the measured edge of absorption, by our tests."], "caution": "Some of these results are doubtful; see the notes after them.", "values": {"stable_charges": null, "transition_levels": null, "formation_energy_with_fermi_level_at_valence_band_top_eV": null, "formation_energy_with_fermi_level_in_mid_gap_eV": null}, "structure": {"cell": {"a": 10.319, "b": 10.353, "c": 10.601}, "sites": [["Y", "4c", 0.0067, 0.1876, 0], ["Y", "4c", 0.1878, 0.5038, 0.4744], ["Mo", "4c", 0.0026, 0.7937, 0.38], ["Mo", "4c", 0.205, 0.5119, 0.0936], ["Mo", "4c", 0.2422, 0.7563, 0.7368], ["O", "4c", 0.0065, 0.3726, 0.4284], ["O", "4c", 0.0224, 0.1951, 0.2166], ["O", "4c", 0.1188, 0.1168, 0.4566], ["O", "4c", 0.1141, 0.3854, 0.0278], ["O", "4c", 0.122, 0.8291, 0.8306], ["O", "4c", 0.1279, 0.9945, 0.0476], ["O", "4c", 0.1446, 0.1807, 0.837], ["O", "4c", 0.1546, 0.665, 0.0419], ["O", "4c", 0.1589, 0.8475, 0.4185], ["O", "4c", 0.1695, 0.6421, 0.6363], ["O", "4c", 0.1823, 0.3746, 0.6427], ["O", "4c", 0.1921, 0.5105, 0.2583]], "relaxed_in": "r²SCAN", "starting_structure": "a measured one from the Crystallography Open Database"}, "ground_state": {"method": "r²SCAN", "program": "our DFT code", "energy_above_hull_meV_per_atom": 7, "magnetic_order": "none"}, "notes_on_the_results": {"notes": ["The band edges are HSE06's, by our DFT code, 5.0 eV apart. Aligned by the mean electrostatic potential, HSE06's valence-band top lies 0.70 eV below r²SCAN's, and its conduction-band bottom 0.36 eV above r²SCAN's, whose gap is 3.97 eV with the supercell's settings. Unless it is said below, a deep level stays put while those edges move, so its depth changes by that edge's shift.", "The defect's levels aren't settled, since at a charge of +6 and +5 the whole cell rearranged. Started from the same rearrangement, the perfect supercell gains nothing that matters in PBEsol, so the rearrangement is the defect's own, and reaches too far for this cell.", "The study goes on without counting those runs of the defect, so none of the numbers below is settled. That leaves no calculated state at a charge of +6 and +5, though one there may be stable. It may lie far lower, so any formation energy below may be far too high, and any charge beyond those that were calculated is a guess. As the Fermi level rises through the gap, the defect's charge goes from +4 to +3, then +1, then −1. (+4/+3) lies 2.40 eV above the valence-band top and 2.64 eV below the conduction-band bottom. (+3/+1) lies 2.77 eV above the valence-band top and 2.26 eV below the conduction-band bottom. It takes more than one electron at once (negative U), and there the charge +2 lies 0.20 eV higher. (+1/−1) lies 4.89 eV above the valence-band top and 0.15 eV below the conduction-band bottom. It takes more than one electron at once, but there the charge 0 lies 0.08 eV higher, so near that a negative U isn't shown.", "At a charge of +4, with two unpaired electrons and 83% of the atoms' spin on one Mo, it has 6 O at 1.90 to 2.17 Å, and 2 O atoms have moved 1.1 Å off their sites. At a charge of +3, with one unpaired electron and 81% of the atoms' spin on one Mo, it has 6 O at 1.93 to 2.22 Å, and 2 O atoms have moved 1.0 Å off their sites. At a charge of +1, with three unpaired electrons and 84% of the atoms' spin on one Mo, it has 4 O at 2.09 Å. At a charge of −1, with one unpaired electron and 59% of the atoms' spin on one Mo, it has 5 O at 2.02 to 2.17 Å, and 2 O atoms have moved 1.1 to 1.2 Å towards it.", "Formation energy, not settled: 2.77 eV with the Fermi level in mid-gap (−7.18 eV at the valence-band top and 5.51 eV at the conduction-band bottom), under the conditions of growth that favour the defect most, with a chemical potential, counted from the element at 0 K, of −1.59 eV for Mo, in equilibrium with solid Y₂MoO₆ from the Materials Project and solid MoO₂ from the Materials Project. Under the conditions that favour it least, it costs 3.81 eV more. Where the energy is below zero, the defect would form until it had moved the Fermi level.", "At a charge of +4 the defect can capture an electron from the conduction-band bottom, which frees 2.64 eV. Its luminescence isn't settled, since its levels aren't, so these numbers are only for information. The atoms then move, by 3.1 amu^½ Å in mass-weighted distance, and give 0.53 eV to phonons, so the emission peaks at 2.10 eV. Of that relaxation, 0.20 eV is the correction for the cell's size, mostly for the ions' polarisation beyond it. The motion and its forces are only those within the cell. By the forces that set off that motion, the phonons' mean energy is 67 meV, and so the Huang–Rhys factor is 8.0. That makes the band 0.44 eV wide at half its height in the cold, and 0.48 eV at 300 K. The two states' parabolas cross 2.1 eV up, which is the classical barrier to capture without light. Any error in HSE06's gap passes into these energies.", "At a charge of +6, +5 and +3 at least one starting structure didn't settle, or rearranged the whole cell, and is left out. Where Mo has a partly filled d or f shell, its levels are less sure, since r²SCAN misplaces such a shell. (+1/−1) lies inside r²SCAN's own conduction band, and is in the gap only if it really stays put while that edge moves to HSE06's.", "These further numbers aren't settled. States at a charge of +6 and +5 aren't counted, since the whole cell rearranged. If they are counted, then by r²SCAN's own states, at +6, +5, +4, +3, +2, +1, 0, −1 and −2, (+6/+5) lies 0.62 eV above the valence-band top, and (+5/+4) lies 1.19 eV above the valence-band top.", "The remaining notes are on the crystal's structure and ground state.", "The crystal lies 7 meV per atom above another structure of this formula, one built by analogy with a form of Sm₂Mo₃O₁₂, in space group C2/c."], "on_the_method": {"known_error": "This sort of defect wasn't checked systematically, but donors' levels deeper than 0.1 eV were 0.4 eV from measured ones on average, and anion vacancies' 0.6 eV; formation energies were 0.5 eV off for Schottky and Frenkel pairs, nearly all in halides, and a like calculation of neutral oxygen vacancies was 0.8 eV off."}}, "run_times": {"this_property": ["Our DFT code, r²SCAN single point (68 atoms, 3×3×3 k-mesh): 26 s on 16 vCPUs (AMD EPYC).", "Our DFT code, HSE06 single point with band energies (68 atoms, 4 k-points, bands at 2 k-points): 5.6 min on 32 vCPUs (AMD EPYC).", "Our DFT code, r²SCAN single point with band energies (68 atoms, 3×3×3 k-mesh, bands at 4 k-points): 28 s on 16 vCPUs (AMD EPYC).", "Our DFT code, r²SCAN DFPT Γ-point phonons, permittivity and Born charges with their ground state (68 atoms, 3×3×3 k-mesh, further k-points of its own for the field's response): 20 min on 16 vCPUs (AMD EPYC).", "pydefect, finite-size charge corrections, 30 runs: 2 to 4 s each on 4 vCPUs, summing to 81 s.", "Its runs, timed or not, include those on the perfect crystal, and any on an element, but not those behind its hull of competing phases."]}}